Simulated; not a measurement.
{"formula": "RbBaPdF6", "space_group": "Imma", "property": "effective masses", "method": {"name": "r²SCAN without spin–orbit coupling or phonons, as the bare bands' conductivity masses, averaged over each edge's carriers at 300 K", "program": "The DFT code and BoltzTraP2 26.3.1", "known_error": "We have no test on magnets, whose masses depend strongly on the functional."}, "notes": ["A carrier's mass is the harmonic mean over directions.", "The distance to the next band is the least at one k-point, among the states within 0.1 eV of the edge.", "The moments are held in their order, which a real crystal may have lost at 300 K. Another order, even of nearly the same energy, can halve or double a heavy mass.", "Values are capped at 50 mₑ. A heavier mass is only rough, and the interpolation's noise can make it far too light.", "Coordinates of k are in the reciprocal axes of the conventional cell.", "The remaining notes are on the crystal's structure and ground state.", "r²SCAN can choose the wrong magnetic order, or give one to a crystal that really has none."], "caution": "Some of these results are doubtful; see the notes after them.", "values": {"electron_mass_mₑ": 2.2, "electron_masses_by_direction_mₑ": {"along a": 0.88, "along c": 7.8, "along b": 12}, "electron_density_of_states_mass_mₑ": 4.6, "effective_density_of_conduction_states_at_300_K_per_cm3": 2.5e+20, "conduction_bottom_at": "near k = (0.5, 0.5, 0.5)", "distance_to_the_next_conduction_band_of_its_spin_eV": 0.05, "hole_mass_mₑ": 2.1, "hole_masses_by_direction_mₑ": {"along a": 0.71, "along c": "over 50", "along b": "over 50"}, "hole_density_of_states_mass_mₑ": 8.1, "effective_density_of_valence_states_at_300_K_per_cm3": 5.8e+20, "valence_top_at": "zone-boundary point k = (0.5, 0, 0.5)", "distance_to_the_next_valence_band_of_its_spin_eV": 0.7}, "structure": {"cell": {"a": 8.176, "b": 8.374, "c": 10.054}, "sites": [["Rb", "4e", 0, 0.25, 0.5823], ["Ba", "4a", 0, 0, 0], ["Pd", "4c", 0.25, 0.25, 0.25], ["F", "4e", 0, 0.25, 0.1788], ["F", "4e", 0, 0.25, 0.8584], ["F", "16j", 0.2095, 0.0855, 0.3842]], "relaxed_in": "r²SCAN", "starting_structure": "a calculated one from the Alexandria database"}, "ground_state": {"method": "r²SCAN", "program": "dft", "energy_above_hull_meV_per_atom": 45, "magnetic_order": "antiferromagnetic"}, "notes_on_the_results": {"notes": ["Holes, whose edge lies at the zone-boundary point k = (0.5, 0, 0.5): 0.71 mₑ along a, 60 along c and 89 along b, with a harmonic mean of 2.08. Their density-of-states mass, with all bands and valleys, is 8.10 mₑ. At the edge's own wavevector, the next band of its spin lies 0.82 eV lower. Among the states within 0.1 eV of the edge, that vertical distance falls to about 0.70 eV.", "The gap of these bands, 1.49 eV, is well under HSE06's, 3.26, so their edges may be other states than the real ones, or have other shapes.", "The remaining notes are on the crystal's structure and ground state.", "Without a U, the gap in r²SCAN of a compound with moments on an open d shell can be several times too narrow."]}, "run_times": {"this_property": ["r²SCAN single point with band energies, 5 runs (18 atoms, 5×5×5 k-mesh, spin-polarised): from 37 s (bands at 46 k-points) to 88 s (bands at 320 k-points) on 16 vCPUs (Intel Xeon), summing to 5.3 min.", "BoltzTraP2, band interpolation and Boltzmann transport (18 atoms, 6 bands, 556 irreducible k-points): 4 s on 4 vCPUs (AMD EPYC).", "Together these used 86 vCPU-minutes."]}}